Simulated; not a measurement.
{"step": "MoO2I2* → MoOI2* + O*", "face": "tetragonal MoSi₂(110)", "about": "Part of a network of reactions for the thermal atomic layer deposition of MoSi2 on itself. The slab was cut from the crystal at rev-vdW-DF2's lattice (a = 3.215, c = 7.867 Å), and is 6.8 Å thick, with its lowest 50% of atoms held and Mo and Si outermost. In rev-vdW-DF2 its surface energy is 8% above that of the lowest face that was tried, (112), at chemical potentials midway between those of the film's equilibria with its two neighbouring solids. In rev-vdW-DF2's tests of this slab with Cl, CO and an adatom, a finer k-mesh than the energies' moved an energy of adsorption by up to 0.005 eV (0.2%), a wider cell (where the site was the same) by 0.007 eV (0.3%), and more held layers by 0.04 eV (2.1%), where the percentages are of those energies' mean size. The film is taken to be this form of the crystal, though it may grow in another, or be amorphous.", "method": "Plane-wave PAW DFT in our DFT code. rev-vdW-DF2 made the structures and vibrations, from starts that learned potentials proposed, and r²SCAN+rVV10, optB88-vdW and RPBE are single points on those structures. optB88-vdW is close kin to rev-vdW-DF2, so their agreement shows little, and RPBE has no dispersion, so it binds large fragments too weakly. A star marks what is adsorbed. Each fragment is alone in its cell on a clean face, where a film that grows is crowded and rough. Energies are electronic, with no zero-point energy unless they say so. The slab is Mo28Si56, with its lowest 42 atoms held, in a cell of 1.25 nm² by 22.5 Å, with a dipole correction. Its k-mesh is 2×2 shifted for structures and 3×3 for energies, which are extrapolated from a Gaussian smearing of 0.2 eV. Each energy had a search for lower electronic states. rev-vdW-DF2's also tested for a magnet, and the other methods have spin only where it found one. Wavenumbers are with the slab held still, so by the reduced mass the stretch of a bond to one of its atoms is too low, by up to about half where that atom is much the lighter. Reactants and products are each at their lowest found, and apart, from runs that aren't among those timed here. For a metal complex that any cycle doses, a whole silane, H2, O2, O3 and N2O, that is only among the forms in which it lands from the gas. Free molecules and solids were relaxed in rev-vdW-DF2 too, in cells and meshes of their own, and each method has one cutoff for them and the slab. Atoms count as bonded within 1.22 times the sum of their covalent radii plus 0.1 Å, and hollows of different stacking aren't told apart.", "search": "The learned potential PET-MAD began 18 scans and 40 guesses with the bonds half made, and refined the lowest, which it also tried at 24 other places. Another learned potential climbed from 32 copies of the lowest tops. DFT tried 3 of the lowest paths, and a lower one may exist. Moves between sites and conformers are taken to be faster than the step. One calculator jumped between all these structures, which is the likely cause of any warning on its trajectory's energy.", "known_errors": ["Against 15 barriers of small molecules on Ru, Rh, Ir and NiAl, derived from measurements (three are those of functionals that match molecular beams, one of them RPBE), the mean absolute error was 0.41 eV (46% of the mean size) in rev-vdW-DF2, 0.50 (55%) in r²SCAN+rVV10, 0.35 (39%) in optB88-vdW and 0.16 (18%) in RPBE. On average rev-vdW-DF2 put the 7 from the gas 0.56 eV (77%) too low, the 5 splittings on the surface 0.29 eV (31%) too low and the 3 recombinations 0.28 eV (22%) too high. In rev-vdW-DF2, 29 differences between them of over 0.2 eV (0.87 on average) were 58% off, and 86% had the right sign. So rev-vdW-DF2 missed our pass mark (0.2 eV and 25%, with differences under 50% off and 85% right in sign). RPBE met it. Trends between faces are barely tested. No measured case had a halogen, a precursor or a large ligand, or was on Mo or a silicide.", "In all 26 whole reactions that were checked against tabulated enthalpies (of metal halides, carbonyls and RuO₄), all four methods put the way from the gaseous precursor to the film too far uphill, by a mean 1.6 to 1.9 eV a molecule (47% to 57% of the mean size). Their spread doesn't show this error, and how it's shared among the steps is unknown.", "A random 162 steps were searched again on PET-MAD alone, about three times as hard and from another seed. In rev-vdW-DF2 its top was over 0.1 eV lower (about 14% of a typical barrier) in 24, and that much higher in 11. Only 10 of the lower ones were converged saddles that lead to the products, and those were at most 0.5 eV lower.", "As a test of the program alone, VASP made r²SCAN+rVV10 single points on the same structures for 1099 steps of smaller fragments without spin. Its barriers differed from our DFT code's by a mean 0.004 eV (0.6% of their mean size), and by at most 0.03."], "outcome": "On the lowest proposed path DFT found no saddle, and its start relaxed straight to the products. The top is no stationary point: DFT relaxed it with its reacting coordinates held where PET-MAD's path was highest, and with springs on any other bond within the adsorbate that was about to part.", "top_above_the_reactants_eV": {"r²SCAN+rVV10": -0.13, "optB88-vdW": 0.13, "RPBE": 0.1}, "top_above_the_free_molecule_eV": {"r²SCAN+rVV10": -4.74, "optB88-vdW": -4.28, "RPBE": -2.37, "signs": "agree"}, "reaction_energy_eV": {"rev-vdW-DF2": -0.31, "r²SCAN+rVV10": -0.51, "optB88-vdW": -0.37, "RPBE": -0.19, "range": "0.32 eV, 93% of their mean size (0.20 eV without RPBE)", "signs": "agree"}, "rates": {"about": "By transition-state theory, at kT/h over the highest in free energy of the top and the two sides, with no tunnelling, diffusion or count of equivalent paths. Where two fragments meet, a constant is per site, and is to be multiplied by both coverages. The adsorbate's atoms vibrate harmonically on a rigid slab, with imaginary modes and those under 50 cm⁻¹ raised to that, which understates the entropy of what is loosely bound.", "°C": [200, 300, 400], "forward": {"rev-vdW-DF2_zero_point_change_to_the_top_eV": 0.01, "rev-vdW-DF2_prefactor_over_the_top_at_300_°C_per_s": "8.5e+11", "log10_rate_constant_per_s": {"rev-vdW-DF2": [10.2, 10.5, 10.7], "r²SCAN+rVV10": [13.0, 13.0, 12.8], "optB88-vdW": [10.4, 10.7, 10.8], "RPBE": [10.8, 11.0, 11.1], "range": [2.8, 2.5, 2.1], "range_without_RPBE": [2.8, 2.5, 2.1]}}, "backward": {"rev-vdW-DF2_zero_point_change_to_the_top_eV": -0.01, "rev-vdW-DF2_prefactor_over_the_top_at_300_°C_per_s": "3.2e+12", "log10_rate_constant_per_s": {"rev-vdW-DF2": [7.6, 8.5, 9.1], "r²SCAN+rVV10": [8.3, 9.2, 9.7], "optB88-vdW": [7.2, 8.1, 8.8], "RPBE": [9.5, 10.0, 10.4], "range": [2.3, 1.9, 1.6], "range_without_RPBE": [1.1, 1.1, 0.9]}}, "from_the_gas": {"about": "Of an ideal gas that is trapped at every collision, and then either leaves or takes this step, on 15 sites a nm².", "collisions_per_site_and_s_at_10_Pa": [4100.0, 3800.0, 3500.0], "log10_chance_per_collision": {"rev-vdW-DF2": [0.0, 0.0, 0.0], "r²SCAN+rVV10": [0.0, 0.0, 0.0], "optB88-vdW": [0.0, 0.0, 0.0], "RPBE": [0.0, 0.0, 0.0], "range": [0.0, 0.0, 0.0], "range_without_RPBE": [0.0, 0.0, 0.0]}}}, "in_rev-vdW-DF2": {"apart": {"MoO2I2*": "Mo to 2 Mo and 2 Si; I to 1 Mo and 1 Si (×2); O to 1 Mo (×2)", "MoOI2*": "Mo to 2 Mo and 2 Si; I to 1 Mo (×2); O to 1 Mo and 1 Si", "O*": "O to 1 Mo and 2 Si"}, "along_the_path": {"top": {"eV_against_the_top_on_the_structures_mesh": 0.0, "parting_Mo1–O5_Å": 2.98, "bonded": "Mo to 2 Mo and 2 Si; I to 1 Mo (×2); O to 1 Mo; O to 1 Mo and 2 Si"}, "after": {"eV_against_the_top_on_the_structures_mesh": -0.02, "parting_Mo1–O5_Å": 3.04, "bonded": "Mo to 2 Mo and 2 Si; I to 1 Mo (×2); O to 1 Mo; O to 1 Mo and 2 Si"}}, "at_the_top": {"bonds_to_the_slab_Å": {"Mo1–Si(s)": [2.4, 2.57], "Mo1–Mo(s)": [2.8, 3.27], "I2–Mo(s)": [2.98], "I3–Mo(s)": [2.87], "O4–Mo(s)": [2.06], "O5–Si(s)": [1.79, 1.87], "O5–Mo(s)": [2.17]}, "own_bonds_Å": {"Mo1–I2": 2.83, "Mo1–I3": 2.8, "Mo1–O4": 1.81}, "bader_charge_e": -2.22, "bader_charges_e": {"Mo1": 0.94, "I2": -0.34, "I3": -0.41, "O4": -0.92, "O5": -1.49}, "work_function_eV": {"clean": 4.45, "with_it": 4.65}, "d_band_centre_of_the_bonded_atoms_when_clean_eV": -0.11, "moment_of_the_cell_μB": 0.72, "largest_move_of_a_slab_atom_Å": 0.16, "wavenumbers_cm-1": "34 45 64 77 86 101 155 163 199 223 310 360 395 494 718", "structure_Å": "Mo1 0.00 0.00 1.99; I2 -1.93 -1.95 2.70; I3 -1.63 2.10 2.88; O4 1.60 -0.84 2.04; O5 2.27 1.76 1.18; Si(s) -1.01 -0.70 -0.07; Si(s) 0.80 1.50 0.05; Mo(s) -1.79 1.90 0.02; Mo(s) 1.58 -1.19 0.00; Mo(s) -2.69 -2.58 -0.11; Si(s) 3.35 0.89 0.04; Mo(s) 2.49 3.47 -0.13"}}, "notes": ["In r²SCAN+rVV10 the top lies below the reactants or the products, so the barrier is only the rise to the higher of those."], "doubts": ["Some of these results are doubtful; see the notes after them."], "notes_on_the_results": {"doubts": ["On PET-MAD the molecule broke as it landed in 47 of 112 tries, so it probably also has a faster way to split than this one."]}, "run_times": ["a search for a fragment's poses with the learned potential PET-MAD (89 atoms): 1,775 s on 16 vCPUs (Intel Xeon).", "a search for a step's saddles with the learned potential PET-MAD (89 atoms): 901 s on 16 vCPUs (Intel Xeon).", "rev-vdW-DF2 search for a saddle and its ends in our DFT code, with the learned potential PET-MAD choosing the steps, 2 runs (89 atoms): 627 to 2,201 s each on 16 vCPUs (Intel Xeon).", "rev-vdW-DF2 relaxation of a slab in our DFT code (84 atoms): 23 s on 16 vCPUs (AMD EPYC).", "rev-vdW-DF2 single point on a slab in our DFT code, with a search for lower electronic states, 3 runs (84 to 89 atoms): 35 to 722 s each on 16 vCPUs (AMD EPYC, Intel Xeon).", "r²SCAN+rVV10 single point on a slab in our DFT code, with a search for lower electronic states, 2 runs (84 to 89 atoms): 251 to 574 s each on 16 vCPUs (Intel Xeon).", "optB88-vdW single point on a slab in our DFT code, with a search for lower electronic states, 2 runs (84 to 89 atoms): 63 to 585 s each on 16 vCPUs (Intel Xeon).", "RPBE single point on a slab in our DFT code, with a search for lower electronic states, 2 runs (84 to 89 atoms): 101 to 581 s each on 16 vCPUs (Intel Xeon).", "searches for saddles and their ends with a learned potential, and not DFT (89 atoms): 18 s on one shared H100.", "rev-vdW-DF2 force constants of an adsorbate by finite differences in our DFT code (89 atoms): 682 s on 16 vCPUs (AMD EPYC)."]}